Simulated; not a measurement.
{"formula": "Sr2Al2O5", "space_group": "Ima2", "property": "elastic stiffness", "method": {"name": "r²SCAN, from the stresses under strains of about 1% with the atoms relaxed, at 0 K", "program": "dft", "known_error": "In our tests of r²SCAN on semiconductors and insulators without moments, the bulk modulus was typically 6% from the measured one (167 crystals), and the shear modulus 4%, mostly too high (57)."}, "notes": ["The constants are the independent ones, in Voigt's notation, with x along a and y in the plane of a and b.", "The first three moduli are a polycrystal's, as Hill's means of Reuss's and Voigt's bounds, and they give the sound speeds and the Debye temperature. The hydrostatic bulk modulus is a single crystal's, in the limit of zero pressure. The minimum conductivity is Cahill's estimate of what vibrations alone would carry in the same solid fully disordered, at high temperature, and isn't the crystal's.", "An elastically stable crystal can still have unstable vibrations.", "The remaining notes are on the crystal's structure and ground state.", "The gap in r²SCAN is typically 20 to 30% too narrow, by our tests."], "structure": {"cell": {"a": 14.867, "b": 5.547, "c": 5.423}, "sites": [["Sr", "8c", 0.1116, 0.0122, 0], ["Al", "4a", 0, 0, 0.4963], ["Al", "4b", 0.25, 0.572, 0.0237], ["O", "4b", 0.25, 0.6739, 0.33], ["O", "8c", 0.0072, 0.7478, 0.2474], ["O", "8c", 0.1414, 0.0489, 0.4858]], "relaxed_in": "r²SCAN", "starting_structure": "a calculated one from the Alexandria database"}, "values": {"bulk_modulus_GPa": 140, "shear_modulus_GPa": 63.7, "young_modulus_GPa": 166, "poisson_ratio": 0.3, "elastically_stable": true, "elastic_constants_GPa": {"C11": 167, "C12": 119, "C13": 114, "C22": 249, "C23": 53.2, "C33": 278, "C44": 57.7, "C55": 88.9, "C66": 65.9}, "density_g_per_cm3": 4.59, "hydrostatic_bulk_modulus_GPa": 139, "bulk_modulus_bounds_GPa": [139, 141], "shear_modulus_bounds_GPa": [57.8, 69.7], "universal_anisotropy_index": 1.0, "bulk_over_shear_modulus": 2.19, "young_moduli_along_x_y_z_GPa": [80.7, 160, 196], "linear_compressibilities_along_x_y_z_per_TPa": [3.25, 2.07, 1.87], "longitudinal_sound_speed_km_per_s": 7.0, "transverse_sound_speed_km_per_s": 3.73, "mean_sound_speed_km_per_s": 4.16, "debye_temperature_K": 535, "minimum_lattice_thermal_conductivity_W_per_m_K": 1.5}, "ground_state": {"method": "r²SCAN", "program": "dft", "energy_above_hull_meV_per_atom": 52, "magnetic_order": "none"}, "run_times": {"this_property": ["r²SCAN relaxation in a fixed cell for the elastic constants, 5 runs (18 atoms, 120 k-points, 5 steps): 53 s to 1.8 min each on 4 vCPUs, summing to 5.8 min.", "r²SCAN relaxation in a fixed cell for the elastic constants, 2 runs (18 atoms, 120 k-points): 10 s (3 steps) and 18 s (5 steps) on 16 vCPUs (AMD EPYC).", "Together these used 31 vCPU-minutes."]}}